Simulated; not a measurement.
{"material": "amorphous La₅₇Hf₄₃ oxide", "family": "amorphous high-κ oxides", "design": {"base": "La", "second": "Hf", "second_percent": 43, "third": null, "third_percent": 0, "fourth": null, "fourth_percent": 0, "nitrogen": 0}, "nominal_atomic_percent": {"Hf": 15.84, "La": 20.99, "O": 63.17}, "method": "One cell of this glass, which learned potentials quenched from the melt and DFT then relaxed. One cell's values scatter about the glass's. Springs kept the hot anions from pairing. So fast a quench leaves more disorder than a real glass has, and the composition may really crystallise or unmix. VASP then calculated the cells in r²SCAN+rVV10 at one k-point, without spin. A learned potential proposes how the ions follow a strain or a field, and directions in which it slides are pinned. That can leave one cell's modulus a fifth too high. The moduli are Voigt's averages, an upper bound. Neighbours are counted within 1.32 times the cation's usual distance to its three nearest anions, and their means are over the cations. The mean bond length averages each kind of bond's median. The formation energy is from the elements' crystals and molecules, with no correction. The electrons' responses are plain r²SCAN's. The spectrum is of independent electrons on a finer mesh, with the empty bands raised by HSE06's shift. Tauc's line is fitted where α is 30,000 to 200,000 per cm, and no gap is given where it ends well below the cells' lowest transitions. The index is at 633 nm, from ε∞ in a finite field, with that spectrum's dispersion.", "check_against_measurements": {"summary": "Against measurements on dense films and bulk glasses of oxides and oxynitrides, this method's mean error, and its root-mean-square error in a change, were: density 1% low and 5% (45 cases); Young's modulus 18% low and 21% (29 cases); index 1% high and 3% (34 cases); dielectric constant κ 3% low and 37% (76 cases); Tauc gap 13% low and 23% (31 cases, and 1 with no value). Over amorphous materials of all sorts, they were 1% high and 2% for 50 bond lengths, and 1% high and 13% for 53 coordination numbers. No formation energy or thermal conductivity was compared.", "properties": {"density": {"bar": "met", "least_change_taken_as_resolved": "12%"}, "Young's modulus": {"bar": "missed, with an error in a change of 21% (23% among films), against a bar of 11% and 64% for predicting no change", "least_change_taken_as_resolved": "26%"}, "refractive index": {"bar": "missed, with an error in a change of 4.1% among films, against a bar of 3.5% and 19% for predicting no change", "least_change_taken_as_resolved": "7%"}, "dielectric constant κ": {"bar": "missed, with an error in a change of 37% (45% among films), against a bar of 15% and 90% for predicting no change", "least_change_taken_as_resolved": "57%"}, "Tauc gap": {"bar": "missed, with an error in a change of 23%, against a bar of 9% and 39% for predicting no change", "least_change_taken_as_resolved": "26%"}, "mean bond length": {"bar": "missed, with an error in a change of 2.7% among films, against a bar of 2% and 22% for predicting no change", "least_change_taken_as_resolved": "4%"}, "mean coordination number": {"bar": "missed, with an error in a change of 13% (15% among films), against a bar of 10% and 69% for predicting no change", "least_change_taken_as_resolved": "17%"}}}, "known_limit": "In the comparison with measurements, five of nine films with much La or Zr had a calculated κ of 1.6 to 1.8 times the measured one, though two of LaLuO₃ had a third too little. So a rise in κ that comes from adding either may not be real.", "atoms_in_the_cell": {"Hf": 16, "La": 20, "O": 62}, "density_g_per_cm3": 7.76, "youngs_modulus_gpa": 104.197, "mean_coordination": 6.639, "mean_bond_length_angstrom": 2.333, "formation_energy_ev_per_atom": -3.767, "static_dielectric_constant": 23.614, "refractive_index": 2.094, "tauc_gap_ev": 5.341, "bulk_modulus_gpa": 110.405, "shear_modulus_gpa": 38.801, "electronic_dielectric_constant": 4.256, "hse06_gap_between_levels_at_gamma_ev": 4.901, "failures": [], "structure_from_the_learned_potential": {"cubic_cell_side_angstrom": 11.291, "positions_angstrom": {"Hf": [[3.727, 6.884, 0.866], [10.99, 4.133, 2.344], [2.345, 9.599, 3.275], [8.236, 2.49, 2.143], [3.737, 4.452, 6.751], [2.845, 1.291, 1.345], [5.665, 0.738, 2.677], [9.028, 10.219, 1.445], [8.786, 11.122, 4.466], [9.539, 1.477, 7.722], [1.364, 2.599, 7.952], [3.91, 0.539, 5.875], [8.25, 5.452, 3.734], [7.482, 1.182, 10.279], [1.809, 9.789, 10.873], [3.786, 8.048, 6.305]], "La": [[5.04, 4.165, 3.178], [4.145, 1.005, 9.306], [10.947, 1.394, 10.992], [5.325, 4.471, 9.926], [7.321, 6.697, 0.574], [6.676, 2.711, 6.17], [9.572, 8.897, 9.469], [7.229, 6.332, 7.3], [2.155, 4.239, 11.213], [6.841, 10.144, 7.364], [0.096, 7.356, 1.298], [1.369, 6.702, 8.415], [5.424, 9.435, 11.199], [1.024, 10.259, 7.152], [1.779, 6.14, 4.287], [9.714, 4.72, 10.02], [10.5, 4.454, 6.07], [10.152, 8.294, 5.127], [0.548, 1.331, 4.111], [6.173, 8.642, 3.861]], "O": [[9.713, 3.205, 0.977], [3.525, 9.911, 9.968], [8.545, 11.25, 8.783], [0.58, 3.321, 9.657], [3.242, 3.418, 8.6], [6.655, 1.729, 1.031], [8.853, 0.683, 0.492], [3.586, 6.408, 7.551], [0.888, 8.939, 9.342], [2.513, 1.005, 7.43], [0.021, 0.846, 8.597], [9.643, 9.542, 3.183], [2.347, 6.537, 10.636], [10.619, 10.951, 5.285], [1.584, 4.409, 6.865], [0.779, 3.854, 4.043], [10.511, 6.017, 3.084], [7.852, 9.107, 0.331], [5.204, 7.088, 10.687], [5.443, 0.779, 7.15], [1.176, 2.637, 1.549], [10.384, 8.98, 7.285], [5.07, 11.052, 4.38], [7.373, 4.487, 2.053], [8.954, 6.242, 5.541], [1.857, 0.478, 10.911], [6.14, 11.06, 9.793], [4.143, 2.647, 5.706], [10.546, 5.754, 8.123], [11.194, 2.242, 6.493], [1.594, 11.277, 2.377], [7.302, 10.722, 2.761], [8.776, 3.335, 7.134], [4.029, 2.061, 2.81], [5.633, 4.532, 7.477], [7.441, 5.319, 9.826], [5.802, 7.906, 6.174], [9.607, 6.993, 11.03], [7.753, 7.173, 2.906], [0.119, 5.136, 0.622], [4.329, 11.084, 1.424], [7.984, 9.464, 5.328], [9.359, 3.688, 3.639], [6.704, 4.84, 4.804], [3.671, 2.427, 11.2], [6.178, 2.429, 9.484], [3.792, 5.36, 4.914], [9.583, 1.09, 3.035], [4.493, 5.021, 0.989], [9.11, 2.308, 9.577], [7.572, 8.249, 8.499], [3.793, 9.905, 6.922], [0.886, 8.383, 3.554], [5.18, 7.929, 1.868], [6.784, 2.162, 3.695], [10.797, 9.87, 0.362], [2.274, 6.042, 2.134], [1.653, 7.886, 6.334], [2.196, 10.969, 4.913], [2.428, 8.74, 1.229], [3.642, 8.357, 4.292], [8.229, 0.821, 6.18]]}}, "structure_relaxed_by_dft": {"cubic_cell_side_angstrom": 11.234, "positions_angstrom": {"Hf": [[3.705, 6.851, 0.827], [10.961, 4.1, 2.325], [2.425, 9.598, 3.164], [8.18, 2.451, 2.107], [3.701, 4.465, 6.717], [2.801, 1.273, 1.386], [5.627, 0.717, 2.741], [8.991, 10.206, 1.46], [8.725, 11.041, 4.479], [9.481, 1.448, 7.663], [1.344, 2.595, 7.906], [3.895, 0.577, 5.846], [8.205, 5.405, 3.68], [7.436, 1.156, 10.22], [1.762, 9.788, 10.831], [3.764, 8.003, 6.264]], "La": [[4.977, 4.155, 3.143], [4.104, 1.012, 9.276], [10.884, 1.382, 10.932], [5.298, 4.486, 9.843], [7.283, 6.695, 0.545], [6.621, 2.705, 6.155], [9.523, 8.887, 9.411], [7.261, 6.304, 7.276], [2.163, 4.195, 11.138], [6.726, 10.065, 7.319], [0.082, 7.337, 1.304], [1.311, 6.687, 8.354], [5.384, 9.431, 11.208], [1.032, 10.21, 7.096], [1.771, 6.135, 4.245], [9.659, 4.685, 9.982], [10.446, 4.418, 6.004], [10.146, 8.219, 5.061], [0.531, 1.311, 4.075], [6.164, 8.573, 3.853]], "O": [[9.674, 3.195, 0.963], [3.51, 9.923, 9.97], [8.497, 11.166, 8.751], [0.554, 3.313, 9.602], [3.209, 3.409, 8.581], [6.548, 1.63, 1.053], [8.775, 0.743, 0.538], [3.548, 6.386, 7.54], [0.91, 8.904, 9.296], [2.495, 1.015, 7.377], [0.024, 0.814, 8.552], [9.643, 9.49, 3.163], [2.358, 6.452, 10.526], [10.553, 10.905, 5.324], [1.569, 4.404, 6.815], [0.793, 3.795, 4.034], [10.518, 5.984, 3.12], [7.818, 9.115, 0.321], [5.171, 7.139, 10.601], [5.389, 0.817, 7.162], [1.166, 2.608, 1.564], [10.387, 8.852, 7.246], [5.198, 10.997, 4.501], [7.333, 4.447, 1.997], [8.905, 6.199, 5.481], [1.865, 0.541, 10.833], [6.09, 10.992, 9.737], [4.127, 2.671, 5.665], [10.441, 5.71, 8.066], [11.129, 2.22, 6.458], [1.464, 11.188, 2.289], [7.261, 10.629, 2.755], [8.726, 3.311, 7.086], [3.985, 2.019, 2.865], [5.606, 4.534, 7.418], [7.41, 5.324, 9.736], [5.778, 7.884, 6.172], [9.565, 6.982, 10.975], [7.768, 7.141, 2.854], [0.127, 5.119, 0.62], [4.155, 10.865, 1.699], [7.978, 9.369, 5.314], [9.32, 3.647, 3.601], [6.643, 4.834, 4.735], [3.7, 2.385, 11.23], [6.156, 2.431, 9.459], [3.793, 5.395, 4.905], [9.518, 1.043, 3.021], [4.507, 4.997, 0.919], [9.057, 2.282, 9.515], [7.533, 8.22, 8.475], [3.738, 9.858, 6.898], [0.956, 8.362, 3.475], [5.165, 7.84, 1.866], [6.759, 2.152, 3.683], [10.753, 9.898, 0.321], [2.308, 5.933, 2.097], [1.637, 7.82, 6.244], [2.248, 10.966, 4.803], [2.406, 8.648, 1.164], [3.659, 8.35, 4.258], [8.147, 0.795, 6.166]]}}, "run_times": ["melt and quench on the learned potential PET-MAD-S 1.6, 5 runs (98 to 103 atoms): 5,199 to 12,194 s each on 4 vCPUs (AMD EPYC, Intel Xeon).", "r²SCAN+rVV10 relaxation in VASP, 6 runs (98 to 103 atoms): 651 to 2,847 s each on 16 vCPUs (AMD EPYC, Intel Xeon).", "r²SCAN response to a field in VASP, 4 runs (98 to 103 atoms): 1,911 to 3,703 s each on 16 vCPUs (AMD EPYC, Intel Xeon).", "r²SCAN+rVV10 force constants in VASP, 4 runs (98 to 103 atoms): 771 to 2,779 s each on 16 vCPUs (AMD EPYC, Intel Xeon).", "r²SCAN+rVV10 elastic constants in VASP, 6 runs (98 to 103 atoms): 1,272 to 3,362 s each on 16 vCPUs (AMD EPYC, Intel Xeon).", "HSE06 levels in VASP, 4 runs (98 to 103 atoms): 362 to 660 s each on 16 vCPUs (AMD EPYC, Intel Xeon).", "r²SCAN optical spectrum in VASP, 4 runs (98 to 103 atoms): 865 to 1,078 s each on 16 vCPUs (AMD EPYC, Intel Xeon).", "r²SCAN response to a field in VASP (again, by damped steps, as the Born charges had missed their sum rule) (98 atoms): 1,827 s on 16 vCPUs (Intel Xeon).", "melt and quench on the learned potential PET-MAD-S 1.6 (with VASP's single points, to correct its pressure) (103 atoms): 8,940 s on 4 vCPUs (Intel Xeon)."]}